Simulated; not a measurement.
{"formula": "CdZnO2", "space_group": "Pna2_1", "property": "point defect", "of": {"defect": "Fe on Zn's site"}, "method": {"name": "r²SCAN supercell at one k-point, searched from several starting structures in PBEsol, relaxed in VASP, given its energies by single points in our DFT code, corrected for its size, and set against HSE06's band edges", "program": "VASP 6.6.1 for the supercells' structures, with our DFT code for their energies, our DFT code for the band edges and the permittivity, and pydefect 0.10.1 for the correction", "known_error": "Twenty-nine levels of Ti to Cu, nearly all in tetrahedral semiconductors, were 0.2 eV from measured ones on average, but both in gaps of over 3.5 eV were 0.8 too high; formation energies were 0.5 eV off for Schottky and Frenkel pairs, nearly all in halides, and a like calculation of neutral oxygen vacancies was 0.8 eV off. All those tests but the oxygen vacancies' had VASP's energies for the supercells, and not our DFT code's. The cells weren't relaxed again in our DFT code, which would usually change the energies only slightly."}, "notes": ["Charges from +4 to −2 were calculated, in a supercell of 64 atoms whose images lie 10.6 Å apart. There, at one mean-value k-point, away from Γ, VASP relaxed 34 defect structures with PBEsol, and then, with r²SCAN, the best at each charge that the defect held. A relaxation stops, often at its first step in the second functional, once it is predicted to gain under 4 meV more in the first or 8 meV in the second, and that gain is counted. One that runs out of steps may have up to 50 meV left. The size correction (after Kumagai and Oba) uses a static permittivity of 10.1 to 11.1 by axis, from our DFT code's perturbation theory with r²SCAN. That functional gives this crystal a direct gap of only 0.48 eV, so the permittivity is a rough one, from a coarse k-mesh that avoids the points of high symmetry.", "O₂ is taken as no richer than at 1000 K and 1 bar, and all else is at 0 K.", "The remaining notes are on the crystal's structure and ground state.", "The gap of an oxide of Zn, Cd, In or tetravalent Sn in r²SCAN is often half the real one."], "caution": "Some of these results are doubtful; see the notes after them.", "structure": {"cell": {"a": 5.896, "b": 6.891, "c": 5.452}, "sites": [["Cd", "4a", 0.0898, 0.1229, 0], ["Zn", "4a", 0.0765, 0.6266, 0.0028], ["O", "4a", 0.0614, 0.6076, 0.3634], ["O", "4a", 0.1004, 0.1423, 0.4069]], "relaxed_in": "r²SCAN", "starting_structure": "a calculated one from the Alexandria database"}, "values": {"host_band_gap_eV": 1.6, "stable_charges": [1, 0], "further_charges_may_be_stable": true, "transition_levels": [{"charges": "+1/0", "above_valence_band_eV": null, "below_conduction_band_eV": null}], "formation_energy_with_fermi_level_at_valence_band_top_eV": {"+3": -1.44, "+2": -1.32, "+1": -2.22, "0": null}, "formation_energy_with_fermi_level_in_mid_gap_eV": -1.42, "growth_for_these_energies": {"favours_the_defect": "most", "chemical_potentials_from_elements_at_0_K_eV": {"Fe": -0.47, "Zn": -0.76}, "in_equilibrium_with": ["the phases into which the crystal would decompose, in its place", "elemental Cd", "solid CdO from the Materials Project", "solid ZnO from the Materials Project", "solid Fe₃O₄ from the Materials Project"]}, "unpaired_electrons": {"+1": 5}}, "ground_state": {"method": "r²SCAN", "program": "our DFT code", "energy_above_hull_meV_per_atom": 41, "magnetic_order": "none"}, "notes_on_the_results": {"notes": ["Its formation energy is below zero at every Fermi level, so either the crystal takes up this defect in bulk, or a competing phase that would limit it isn't listed.", "Aligned by the mean electrostatic potential, HSE06's valence-band top lies 0.81 eV below r²SCAN's, and its conduction-band bottom 0.32 eV above r²SCAN's, whose gap is 0.47 eV with the supercell's settings. Unless it is said below, a deep level stays put while those edges move, so its depth changes by that edge's shift.", "The formation energies and levels are from single points in our DFT code with r²SCAN, at the same k-point, on the structures that VASP relaxed: the perfect cell's and the defect's at charges of +3, +2, +1 and −2. The elements' energies are our DFT code's too, as the chemical potentials are. The structures, the spins, the orbitals that decide which states count and the band masses are VASP's. So are r²SCAN's own gap and band edges above. Any other structure's energy is VASP's, plus the two codes' difference at the nearest of those charges.", "The level (+1/0) isn't given: a further electron may well be held like the one before it, but this method can't show how deeply. It isn't known whether the defect can turn negative.", "At a charge of +1, with five unpaired electrons and 84% of the atoms' spin on one Fe, it has 4 O at 1.89 Å, where Zn had 4 O at 1.97 Å.", "These energies put the crystal 41 meV per atom above its competing phases of other formulas, so it is taken as level with them, which narrows the chemical potentials' range or fixes them.", "Where Fe has a partly filled d or f shell, its levels are less sure, since r²SCAN misplaces such a shell. At a charge of +3 a state with five unpaired electrons lay lowest in PBEsol, but had some of its charge in a band. So the one that was kept, with one unpaired electron, may be an excited state, and that charge more stable than it seems.", "These numbers aren't settled, and are only for information. With the Fermi level at the valence-band top, the formation energy came out at −0.64 eV or less at a charge of 0. A bound isn't a run's energy, but that of the next charge with a weakly bound carrier added.", "With the Fermi level at the valence-band top, the formation energy is 8.41 eV at a charge of −2. By these runs that charge is never stable, and in a larger cell the defect may not keep it.", "The size correction reaches 1.7 eV, so the energy at a charge of +3 is less sure. An electron that might trap itself beside it wasn't sought. Only the nearest neighbours are listed, so longer bonds may be left out.", "The remaining notes are on the crystal's structure and ground state.", "Learned potentials relaxed some other structures of this formula and put them higher, and DFT didn't calculate them, so one may still be lower."]}, "run_times": {"this_property": ["Our DFT code, r²SCAN single point (16 atoms, 48 k-points): 11 s on 4 vCPUs (AMD EPYC).", "Our DFT code, HSE06 single point (16 atoms, 90 k-points): 1.8 min on 16 vCPUs (AMD EPYC).", "Our DFT code, r²SCAN single point with band energies (16 atoms, 108 k-points, bands at 4 k-points): 20 s on 4 vCPUs (AMD EPYC).", "Our DFT code, r²SCAN DFPT permittivity and Born charges with their ground state (16 atoms, 32 k-points): 2.6 min on 16 vCPUs (AMD EPYC).", "Our DFT code, r²SCAN DFPT Γ-point phonons with their ground state (16 atoms, 32 k-points): 14 min on 16 vCPUs (AMD EPYC).", "pydefect, finite-size charge corrections, 41 runs: 2 to 4 s each on 4 vCPUs, summing to 90 s.", "Our DFT code, r²SCAN single point, 5 runs (64 atoms, 1 k-point): from 25 s to 3.9 min (spin-polarised, charged cell) on 4 vCPUs (Intel Xeon), summing to 10 min.", "Its runs, timed or not, include those on the perfect crystal, and any on an element, but not those behind its hull of competing phases."]}}